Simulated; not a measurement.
{"material": "amorphous Si₀.₇Ga₀.₃O₁.₁₃N₀.₄₈ on 4H-SiC", "family": "amorphous insulators on GaN and silicon carbide", "design": {"channel": "4H-SiC", "host": "Si", "guest": "Ga", "share": 0.3, "nitrogen": 0.3}, "what": "one periodic stack of amorphous Si₀.₇Ga₀.₃O₁.₁₃N₀.₄₈ and 4H-SiC(0001), with two interfaces", "formula": "Ga14C120H24N26O60Si153", "method": "Quenched from the melt with the learned potential PET-MAD, and partly relaxed in r²SCAN with the channel's inner planes held. The barriers use this stack's line-up, HSE06 edges for the channel, and dielectric-dependent PBE0 edges for the vibrating glass. The channel is two mirrored halves, whose backs are capped with hydrogen and face each other across a gap.", "check_against_measurements": {"summary": "Barriers for holes were compared with 18 photoemission values from three groups, mostly of simple oxides on GaN. A change of insulator within one group's values was 0.63 eV off, against 1.03 eV for predicting no change, but among the metal oxides alone it was hardly better than predicting no change. Barriers for electrons failed the same check (1.6 eV off, no better than no change), and oxynitrides, the interface's own dipole and the other properties are unchecked.", "properties": {"barrier for holes": {"bar": "missed, with an error in a change of 0.63 eV, where 0.5 was allowed and predicting no change gives 1.03", "least_change_taken_as_resolved": "0.65 eV"}}, "failed": {"barrier for electrons": "an error in a change of 1.63 eV, against a bar of 0.50 and 1.60 for predicting no change"}}, "known_limit": "Against 12 measured cases on GaN and SiC, ten of this method's conduction edges were within about 0.8 eV, as often high as low. MgO's was about 3 eV too low, and that of an oxide of Al and Ti 1.5 eV too high. So a change in the barrier for electrons between insulators was no better than predicting none.", "caveats": ["By our own rule, a cell is partly crystallised if its cations' strongest Bragg peak is over half a perfect crystal's. Glassy ones have 0.15 to 0.4 of it, and some lie between.", "The hybrid's gaps of these glasses can miss those of real films by about 2 eV either way. Silica's is 9.9 eV against a measured 8.9 (Afanas'ev and Stesmans, 2000), and MgO's barriers on GaN are 2.3 eV for holes and 0.1 for electrons, against a measured 1.2 and 2.8 (Supardan and colleagues, 2019)."], "against_photoemission": "This very pair wasn't compared. In the check's SiO₂ on 4H-SiC, the insulator's conduction edge over the channel's valence edge is 0.13 eV above one group's measured value, and the barrier for holes is 0.88 eV above one group's measured value. Nitrogen moves the valence edge, and this design may miss by another amount.", "quench_ps": 13.8, "partly_crystallised": false, "strongest_bragg_peak_of_the_cations": 0.167, "barriers_ev": {"electrons": 1.687, "holes": 1.166}, "r2scan_gap_at_one_k_point_ev": 0.74, "largest_force_left_ev_angstrom": 0.049, "structure_from_learned_potential": {"lattice_angstrom": [[9.228, 5.328, 0.0], [-9.228, 5.328, 0.0], [0.0, 0.0, 47.851]], "sites_fractional": [["Si", 0.0023, 0.5027, 0.572], ["Si", 0.1637, 0.8326, 0.5733], ["Si", 0.0046, 0.0093, 0.5755], ["Si", 0.1712, 0.3418, 0.5723], ["Si", 0.3353, 0.6698, 0.5708], ["Si", 0.3357, 0.1713, 0.5674], ["Si", 0.5091, 0.5075, 0.5737], ["Si", 0.6726, 0.8371, 0.5726], ["Si", 0.5125, 0.0018, 0.5746], ["Si", 0.6646, 0.3267, 0.5753], ["Si", 0.8374, 0.6697, 0.5704], ["Si", 0.8391, 0.1705, 0.5726], ["C", 0.1686, 0.6711, 0.5584], ["C", 0.3379, 0.0013, 0.5629], ["C", 0.1704, 0.1729, 0.5593], ["C", 0.3409, 0.5043, 0.5597], ["C", 0.5041, 0.8356, 0.5598], ["C", 0.5036, 0.3382, 0.5603], ["C", 0.6716, 0.6706, 0.5591], ["C", 0.8364, 0.0026, 0.5596], ["C", 0.6706, 0.1672, 0.5596], ["C", 0.832, 0.4987, 0.5605], ["C", 0.0029, 0.8397, 0.56], ["C", 0.0032, 0.3376, 0.5586], ["Si", 0.1665, 0.6672, 0.5196], ["Si", 0.3342, 0.9996, 0.5204], ["Si", 0.1666, 0.1677, 0.5197], ["Si", 0.3346, 0.5004, 0.5201], ["Si", 0.5014, 0.8345, 0.5201], ["Si", 0.5008, 0.3348, 0.52], ["Si", 0.6675, 0.6677, 0.5197], ["Si", 0.8338, 0.0002, 0.5204], ["Si", 0.6678, 0.1666, 0.5204], ["Si", 0.8329, 0.4989, 0.5204], ["Si", 0.0, 0.8346, 0.5203], ["Si", 0.0001, 0.3341, 0.5198], ["C", 0.1667, 0.5, 0.507], ["C", 0.3333, 0.8333, 0.507], ["C", 0.1667, 1.0, 0.507], ["C", 0.3333, 0.3333, 0.507], ["C", 0.5, 0.6667, 0.507], ["C", 0.5, 0.1667, 0.507], ["C", 0.6667, 0.5, 0.507], ["C", 0.8333, 0.8333, 0.507], ["C", 0.6667, 1.0, 0.507], ["C", 0.8333, 0.3333, 0.507], ["C", 0.0, 0.6667, 0.507], ["C", 0.0, 0.1667, 0.507], ["Si", 0.1667, 0.5, 0.4675], ["Si", 0.3333, 0.8333, 0.4675], ["Si", 0.1667, 1.0, 0.4675], ["Si", 0.3333, 0.3333, 0.4675], ["Si", 0.5, 0.6667, 0.4675], ["Si", 0.5, 0.1667, 0.4675], ["Si", 0.6667, 0.5, 0.4675], ["Si", 0.8333, 0.8333, 0.4675], ["Si", 0.6667, 1.0, 0.4675], ["Si", 0.8333, 0.3333, 0.4675], ["Si", 0.0, 0.6667, 0.4675], ["Si", 0.0, 0.1667, 0.4675], ["C", 0.1667, 0.6667, 0.4543], ["C", 0.3333, 0.0, 0.4543], ["C", 0.1667, 0.1667, 0.4543], ["C", 0.3333, 0.5, 0.4543], ["C", 0.5, 0.8333, 0.4543], ["C", 0.5, 0.3333, 0.4543], ["C", 0.6667, 0.6667, 0.4543], ["C", 0.8333, 0.0, 0.4543], ["C", 0.6667, 0.1667, 0.4543], ["C", 0.8333, 0.5, 0.4543], ["C", 0.0, 0.8333, 0.4543], ["C", 0.0, 0.3333, 0.4543], ["Si", 0.1667, 0.6667, 0.4148], ["Si", 0.3333, 0.0, 0.4148], ["Si", 0.1667, 0.1667, 0.4148], ["Si", 0.3333, 0.5, 0.4148], ["Si", 0.5, 0.8333, 0.4148], ["Si", 0.5, 0.3333, 0.4148], ["Si", 0.6667, 0.6667, 0.4148], ["Si", 0.8333, 0.0, 0.4148], ["Si", 0.6667, 0.1667, 0.4148], ["Si", 0.8333, 0.5, 0.4148], ["Si", 0.0, 0.8333, 0.4148], ["Si", 0.0, 0.3333, 0.4148], ["C", 1.0, 0.5, 0.4018], ["C", 0.1667, 0.8333, 0.4018], ["C", 0.0, 0.0, 0.4018], ["C", 0.1667, 0.3333, 0.4018], ["C", 0.3333, 0.6667, 0.4018], ["C", 0.3333, 0.1667, 0.4018], ["C", 0.5, 0.5, 0.4018], ["C", 0.6667, 0.8333, 0.4018], ["C", 0.5, 1.0, 0.4018], ["C", 0.6667, 0.3333, 0.4018], ["C", 0.8333, 0.6667, 0.4018], ["C", 0.8333, 0.1667, 0.4018], ["Si", 1.0, 0.5, 0.3622], ["Si", 0.1667, 0.8333, 0.3622], ["Si", 0.0, 0.0, 0.3622], ["Si", 0.1667, 0.3333, 0.3622], ["Si", 0.3333, 0.6667, 0.3622], ["Si", 0.3333, 0.1667, 0.3622], ["Si", 0.5, 0.5, 0.3622], ["Si", 0.6667, 0.8333, 0.3622], ["Si", 0.5, 1.0, 0.3622], ["Si", 0.6667, 0.3333, 0.3622], ["Si", 0.8333, 0.6667, 0.3622], ["Si", 0.8333, 0.1667, 0.3622], ["C", 0.1667, 0.6667, 0.349], ["C", 0.3333, 0.0, 0.349], ["C", 0.1667, 0.1667, 0.349], ["C", 0.3333, 0.5, 0.349], ["C", 0.5, 0.8333, 0.349], ["C", 0.5, 0.3333, 0.349], ["C", 0.6667, 0.6667, 0.349], ["C", 0.8333, 0.0, 0.349], ["C", 0.6667, 0.1667, 0.349], ["C", 0.8333, 0.5, 0.349], ["C", 0.0, 0.8333, 0.349], ["C", 0.0, 0.3333, 0.349], ["H", 0.1667, 0.6667, 0.3267], ["H", 0.3333, 0.0, 0.3267], ["H", 0.1667, 0.1667, 0.3267], ["H", 0.3333, 0.5, 0.3267], ["H", 0.5, 0.8333, 0.3267], ["H", 0.5, 0.3333, 0.3267], ["H", 0.6667, 0.6667, 0.3267], ["H", 0.8333, 0.0, 0.3267], ["H", 0.6667, 0.1667, 0.3267], ["H", 0.8333, 0.5, 0.3267], ["H", 0.0, 0.8333, 0.3267], ["H", 0.0, 0.3333, 0.3267], ["Si", 0.9949, 0.499, 0.9996], ["Si", 0.1586, 0.8321, 0.9987], ["Si", 0.9992, 0.002, 0.9994], ["Si", 0.1635, 0.3351, 0.0017], ["Si", 0.3278, 0.6661, 0.9997], ["Si", 0.3303, 0.1678, 0.0025], ["Si", 0.4966, 0.5027, 0.001], ["Si", 0.6606, 0.8316, 0.9984], ["Si", 0.4957, 0.0019, 0.0011], ["Si", 0.6612, 0.3328, 0.0003], ["Si", 0.8324, 0.6728, 0.9993], ["Si", 0.8282, 0.1643, 0.9991], ["C", 0.1623, 0.6677, 0.0124], ["C", 0.3276, 0.9983, 0.013], ["C", 0.1639, 0.1681, 0.0134], ["C", 0.3298, 0.5011, 0.0141], ["C", 0.4959, 0.8343, 0.0126], ["C", 0.4969, 0.3352, 0.0137], ["C", 0.6649, 0.6688, 0.0128], ["C", 0.8295, 0.9981, 0.0119], ["C", 0.6639, 0.1675, 0.0134], ["C", 0.8287, 0.5015, 0.0116], ["C", 0.9978, 0.8356, 0.0136], ["C", 0.9945, 0.3318, 0.0131], ["Si", 0.1661, 0.6671, 0.0522], ["Si", 0.3319, 0.9989, 0.0528], ["Si", 0.1659, 0.1667, 0.053], ["Si", 0.3327, 0.5004, 0.053], ["Si", 0.4995, 0.8335, 0.0524], ["Si", 0.4998, 0.334, 0.0531], ["Si", 0.6669, 0.6678, 0.0524], ["Si", 0.8323, 0.9991, 0.052], ["Si", 0.6667, 0.1668, 0.0527], ["Si", 0.8326, 0.5004, 0.0521], ["Si", 0.9995, 0.8336, 0.0526], ["Si", 0.9988, 0.333, 0.0526], ["C", 0.1667, 0.5, 0.0657], ["C", 0.3333, 0.8333, 0.0657], ["C", 0.1667, 1.0, 0.0657], ["C", 0.3333, 0.3333, 0.0657], ["C", 0.5, 0.6667, 0.0657], ["C", 0.5, 0.1667, 0.0657], ["C", 0.6667, 0.5, 0.0657], ["C", 0.8333, 0.8333, 0.0657], ["C", 0.6667, 1.0, 0.0657], ["C", 0.8333, 0.3333, 0.0657], ["C", 0.0, 0.6667, 0.0657], ["C", 0.0, 0.1667, 0.0657], ["Si", 0.1667, 0.5, 0.1052], ["Si", 0.3333, 0.8333, 0.1052], ["Si", 0.1667, 1.0, 0.1052], ["Si", 0.3333, 0.3333, 0.1052], ["Si", 0.5, 0.6667, 0.1052], ["Si", 0.5, 0.1667, 0.1052], ["Si", 0.6667, 0.5, 0.1052], ["Si", 0.8333, 0.8333, 0.1052], ["Si", 0.6667, 1.0, 0.1052], ["Si", 0.8333, 0.3333, 0.1052], ["Si", 0.0, 0.6667, 0.1052], ["Si", 0.0, 0.1667, 0.1052], ["C", 0.1667, 0.6667, 0.1184], ["C", 0.3333, 0.0, 0.1184], ["C", 0.1667, 0.1667, 0.1184], ["C", 0.3333, 0.5, 0.1184], ["C", 0.5, 0.8333, 0.1184], ["C", 0.5, 0.3333, 0.1184], ["C", 0.6667, 0.6667, 0.1184], ["C", 0.8333, 0.0, 0.1184], ["C", 0.6667, 0.1667, 0.1184], ["C", 0.8333, 0.5, 0.1184], ["C", 0.0, 0.8333, 0.1184], ["C", 0.0, 0.3333, 0.1184], ["Si", 0.1667, 0.6667, 0.1579], ["Si", 0.3333, 0.0, 0.1579], ["Si", 0.1667, 0.1667, 0.1579], ["Si", 0.3333, 0.5, 0.1579], ["Si", 0.5, 0.8333, 0.1579], ["Si", 0.5, 0.3333, 0.1579], ["Si", 0.6667, 0.6667, 0.1579], ["Si", 0.8333, 0.0, 0.1579], ["Si", 0.6667, 0.1667, 0.1579], ["Si", 0.8333, 0.5, 0.1579], ["Si", 0.0, 0.8333, 0.1579], ["Si", 0.0, 0.3333, 0.1579], ["C", 1.0, 0.5, 0.1709], ["C", 0.1667, 0.8333, 0.1709], ["C", 0.0, 0.0, 0.1709], ["C", 0.1667, 0.3333, 0.1709], ["C", 0.3333, 0.6667, 0.1709], ["C", 0.3333, 0.1667, 0.1709], ["C", 0.5, 0.5, 0.1709], ["C", 0.6667, 0.8333, 0.1709], ["C", 0.5, 1.0, 0.1709], ["C", 0.6667, 0.3333, 0.1709], ["C", 0.8333, 0.6667, 0.1709], ["C", 0.8333, 0.1667, 0.1709], ["Si", 1.0, 0.5, 0.2105], ["Si", 0.1667, 0.8333, 0.2105], ["Si", 0.0, 0.0, 0.2105], ["Si", 0.1667, 0.3333, 0.2105], ["Si", 0.3333, 0.6667, 0.2105], ["Si", 0.3333, 0.1667, 0.2105], ["Si", 0.5, 0.5, 0.2105], ["Si", 0.6667, 0.8333, 0.2105], ["Si", 0.5, 1.0, 0.2105], ["Si", 0.6667, 0.3333, 0.2105], ["Si", 0.8333, 0.6667, 0.2105], ["Si", 0.8333, 0.1667, 0.2105], ["C", 0.1667, 0.6667, 0.2237], ["C", 0.3333, 0.0, 0.2237], ["C", 0.1667, 0.1667, 0.2237], ["C", 0.3333, 0.5, 0.2237], ["C", 0.5, 0.8333, 0.2237], ["C", 0.5, 0.3333, 0.2237], ["C", 0.6667, 0.6667, 0.2237], ["C", 0.8333, 0.0, 0.2237], ["C", 0.6667, 0.1667, 0.2237], ["C", 0.8333, 0.5, 0.2237], ["C", 0.0, 0.8333, 0.2237], ["C", 0.0, 0.3333, 0.2237], ["H", 0.1667, 0.6667, 0.246], ["H", 0.3333, 0.0, 0.246], ["H", 0.1667, 0.1667, 0.246], ["H", 0.3333, 0.5, 0.246], ["H", 0.5, 0.8333, 0.246], ["H", 0.5, 0.3333, 0.246], ["H", 0.6667, 0.6667, 0.246], ["H", 0.8333, 0.0, 0.246], ["H", 0.6667, 0.1667, 0.246], ["H", 0.8333, 0.5, 0.246], ["H", 0.0, 0.8333, 0.246], ["H", 0.0, 0.3333, 0.246], ["N", 0.02, 0.5263, 0.6081], ["O", 0.2784, 0.981, 0.8469], ["Si", 0.638, 0.3592, 0.8386], ["Si", 0.0072, 0.5313, 0.7809], ["O", 0.8444, 0.7165, 0.8698], ["O", 0.0131, 0.5646, 0.7055], ["O", 0.0952, 0.8706, 0.7442], ["O", 0.2225, 0.0642, 0.6811], ["Si", 0.7533, 0.0351, 0.8817], ["N", 0.3771, 0.2727, 0.7809], ["O", 0.3641, 0.7837, 0.8443], ["O", 0.5823, 0.9337, 0.7267], ["Ga", 0.3125, 0.4352, 0.904], ["O", 0.9804, 0.8418, 0.9169], ["Si", 0.8902, 0.2477, 0.6753], ["O", 0.1364, 0.8324, 0.964], ["N", 0.0214, 0.0453, 0.6093], ["O", 0.1236, 0.4331, 0.913], ["Si", 0.7327, 0.6907, 0.6905], ["O", 0.2789, 0.839, 0.8914], ["O", 0.9052, 0.0693, 0.8184], ["O", 0.0925, 0.7013, 0.8473], ["O", 0.2718, 0.8463, 0.6752], ["O", 0.8939, 0.9346, 0.7701], ["O", 0.9043, 0.192, 0.8851], ["Si", 0.9854, 0.4256, 0.724], ["N", 0.3102, 0.3599, 0.6912], ["Si", 0.9246, 0.8692, 0.8867], ["O", 0.4939, 0.0254, 0.9659], ["O", 0.7926, 0.5772, 0.6936], ["O", 0.8534, 0.7036, 0.9652], ["Ga", 0.976, 0.2547, 0.8042], ["O", 0.6292, 0.3108, 0.9661], ["N", 0.6325, 0.817, 0.962], ["O", 0.3208, 0.6586, 0.6049], ["O", 0.323, 0.6229, 0.7058], ["N", 0.0079, 0.2259, 0.6547], ["O", 0.3668, 0.4764, 0.8153], ["Si", 0.9949, 0.5304, 0.8399], ["Si", 0.5552, 0.1539, 0.6286], ["N", 0.1265, 0.1416, 0.729], ["Ga", 0.6653, 0.2561, 0.9037], ["O", 0.8488, 0.3699, 0.9144], ["O", 0.821, 0.3018, 0.7328], ["Ga", 0.1527, 0.4997, 0.9497], ["N", 0.635, 0.2989, 0.6092], ["Si", 0.579, 0.8844, 0.6295], ["N", 0.5597, 0.1512, 0.7595], ["Si", 0.0088, 0.1866, 0.6206], ["O", 0.9997, 0.4482, 0.8671], ["Ga", 0.6528, 0.097, 0.8159], ["Si", 0.4828, 0.6517, 0.9513], ["O", 0.3404, 0.1688, 0.967], ["Si", 0.2522, 0.8249, 0.8575], ["O", 0.9982, 0.4947, 0.9658], ["Ga", 0.3453, 0.7277, 0.6712], ["O", 0.2512, 0.2082, 0.8351], ["O", 0.1618, 0.3319, 0.9669], ["Si", 0.4624, 0.5374, 0.8436], ["Si", 0.1759, 0.5197, 0.62], ["O", 0.7188, 0.6886, 0.6547], ["O", 0.3432, 0.4823, 0.7436], ["Si", 0.7729, 0.6466, 0.8399], ["N", 0.5694, 0.2249, 0.8139], ["Si", 0.4058, 0.5201, 0.7103], ["Si", 0.9067, 0.5421, 0.6792], ["Si", 0.533, 0.8476, 0.8358], ["O", 0.0714, 0.9584, 0.8131], ["Ga", 0.1645, 0.1772, 0.9471], ["N", 0.5462, 0.8376, 0.6624], ["O", 0.8573, 0.1761, 0.6066], ["Si", 0.9981, 0.6654, 0.621], ["Ga", 0.1754, 0.3833, 0.6702], ["N", 0.0226, 0.4534, 0.8116], ["Ga", 0.4432, 0.9812, 0.9049], ["O", 0.656, 0.2927, 0.867], ["O", 0.2463, 0.2527, 0.9152], ["O", 0.4535, 0.6064, 0.9191], ["N", 0.4769, 0.1303, 0.6578], ["N", 0.3291, 0.6509, 0.9638], ["O", 0.1457, 0.2785, 0.7888], ["Si", 0.1951, 0.8566, 0.7667], ["N", 0.0195, 0.0047, 0.9632], ["O", 0.7967, 0.1943, 0.7862], ["Si", 0.9137, 0.9348, 0.8029], ["O", 0.1318, 0.8123, 0.6074], ["O", 0.5517, 0.9068, 0.8041], ["Si", 0.4486, 0.1632, 0.785], ["N", 0.1565, 0.3558, 0.6078], ["N", 0.4779, 0.162, 0.9186], ["N", 0.8339, 0.8661, 0.7033], ["O", 0.8077, 0.7688, 0.8167], ["O", 0.8047, 0.9191, 0.8904], ["O", 0.3481, 0.4683, 0.868], ["Si", 0.7439, 0.2764, 0.7631], ["Ga", 0.6844, 0.9187, 0.6961], ["Si", 0.4851, 0.9995, 0.736], ["O", 0.3292, 0.8335, 0.7501], ["O", 0.4978, 0.5203, 0.967], ["N", 0.6655, 0.8175, 0.6093], ["O", 0.8531, 0.378, 0.6679], ["Ga", 0.2441, 0.2814, 0.7545], ["O", 0.3089, 0.9951, 0.7856], ["Ga", 0.9675, 0.9386, 0.7345], ["O", 0.0181, 0.3293, 0.7015], ["Si", 0.2911, 0.3075, 0.807], ["Si", 0.9673, 0.3583, 0.8956], ["N", 0.6411, 0.0316, 0.9089], ["Si", 0.6857, 0.6749, 0.6226], ["Si", 0.1622, 0.0341, 0.841], ["O", 0.4123, 0.0508, 0.7126], ["O", 0.0973, 0.7075, 0.7851], ["O", 0.8287, 0.448, 0.7743], ["N", 0.5732, 0.6245, 0.7047], ["Si", 0.3526, 0.0187, 0.6796], ["O", 0.7492, 0.1047, 0.6832], ["O", 0.0597, 0.9897, 0.8687], ["Si", 0.4861, 0.1705, 0.9532], ["N", 0.5352, 0.9952, 0.611], ["O", 0.8292, 0.5182, 0.8343], ["O", 0.8142, 0.1506, 0.9651], ["Ga", 0.6814, 0.9942, 0.9454], ["O", 0.5577, 0.7134, 0.8434], ["Si", 0.2191, 0.1843, 0.6997], ["Ga", 0.2776, 0.6341, 0.7424], ["N", 0.6548, 0.008, 0.8522], ["O", 0.8396, 0.6692, 0.6073], ["N", 0.6003, 0.4978, 0.8413], ["O", 0.5488, 0.5327, 0.6077], ["N", 0.0878, 0.4974, 0.7531], ["N", 0.2136, 0.5531, 0.6537], ["Si", 0.9955, 0.8418, 0.9507], ["O", 0.9795, 0.6584, 0.6538]]}, "structure_after_r2scan": {"lattice_angstrom": [[9.228, 5.328, 0.0], [-9.228, 5.328, 0.0], [0.0, 0.0, 47.851]], "sites_fractional": [["Si", 0.0017, 0.4988, 0.572], ["Si", 0.1615, 0.828, 0.574], ["Si", 0.0045, 0.0053, 0.575], ["Si", 0.1705, 0.3382, 0.5723], ["Si", 0.3342, 0.6663, 0.5712], ["Si", 0.335, 0.1681, 0.5676], ["Si", 0.5085, 0.5046, 0.5736], ["Si", 0.6725, 0.834, 0.5727], ["Si", 0.5122, 0.9986, 0.5749], ["Si", 0.6625, 0.3225, 0.5754], ["Si", 0.837, 0.6662, 0.5707], ["Si", 0.8392, 0.1671, 0.5729], ["C", 0.1683, 0.6682, 0.5586], ["C", 0.3366, 0.9979, 0.5633], ["C", 0.1705, 0.1696, 0.5591], ["C", 0.3403, 0.5018, 0.5597], ["C", 0.5032, 0.8321, 0.5599], ["C", 0.5028, 0.3353, 0.5602], ["C", 0.6718, 0.6679, 0.5591], ["C", 0.8358, 0.9996, 0.5595], ["C", 0.6707, 0.1646, 0.5598], ["C", 0.8314, 0.4956, 0.5605], ["C", 0.0022, 0.8358, 0.5599], ["C", 0.0025, 0.3342, 0.5586], ["Si", 0.1664, 0.6669, 0.5199], ["Si", 0.3338, 0.999, 0.5205], ["Si", 0.1669, 0.1675, 0.5197], ["Si", 0.3346, 0.4999, 0.5202], ["Si", 0.5013, 0.8339, 0.5204], ["Si", 0.5004, 0.3344, 0.52], ["Si", 0.6676, 0.6674, 0.5199], ["Si", 0.8334, 0.9996, 0.5205], ["Si", 0.668, 0.1661, 0.5206], ["Si", 0.8327, 0.4982, 0.5206], ["Si", 1.0, 0.8339, 0.5204], ["Si", 0.9999, 0.3335, 0.5199], ["C", 0.1667, 0.5, 0.507], ["C", 0.3333, 0.8333, 0.507], ["C", 0.1667, 1.0, 0.507], ["C", 0.3333, 0.3333, 0.507], ["C", 0.5, 0.6667, 0.507], ["C", 0.5, 0.1667, 0.507], ["C", 0.6667, 0.5, 0.507], ["C", 0.8333, 0.8333, 0.507], ["C", 0.6667, 1.0, 0.507], ["C", 0.8333, 0.3333, 0.507], ["C", 0.0, 0.6667, 0.507], ["C", 0.0, 0.1667, 0.507], ["Si", 0.1667, 0.5, 0.4675], ["Si", 0.3333, 0.8333, 0.4675], ["Si", 0.1667, 1.0, 0.4675], ["Si", 0.3333, 0.3333, 0.4675], ["Si", 0.5, 0.6667, 0.4675], ["Si", 0.5, 0.1667, 0.4675], ["Si", 0.6667, 0.5, 0.4675], ["Si", 0.8333, 0.8333, 0.4675], ["Si", 0.6667, 1.0, 0.4675], ["Si", 0.8333, 0.3333, 0.4675], ["Si", 0.0, 0.6667, 0.4675], ["Si", 0.0, 0.1667, 0.4675], ["C", 0.1667, 0.6667, 0.4543], ["C", 0.3333, 0.0, 0.4543], ["C", 0.1667, 0.1667, 0.4543], ["C", 0.3333, 0.5, 0.4543], ["C", 0.5, 0.8333, 0.4543], ["C", 0.5, 0.3333, 0.4543], ["C", 0.6667, 0.6667, 0.4543], ["C", 0.8333, 0.0, 0.4543], ["C", 0.6667, 0.1667, 0.4543], ["C", 0.8333, 0.5, 0.4543], ["C", 0.0, 0.8333, 0.4543], ["C", 0.0, 0.3333, 0.4543], ["Si", 0.1667, 0.6667, 0.4148], ["Si", 0.3333, 0.0, 0.4148], ["Si", 0.1667, 0.1667, 0.4148], ["Si", 0.3333, 0.5, 0.4148], ["Si", 0.5, 0.8333, 0.4148], ["Si", 0.5, 0.3333, 0.4148], ["Si", 0.6667, 0.6667, 0.4148], ["Si", 0.8333, 0.0, 0.4148], ["Si", 0.6667, 0.1667, 0.4148], ["Si", 0.8333, 0.5, 0.4148], ["Si", 0.0, 0.8333, 0.4148], ["Si", 0.0, 0.3333, 0.4148], ["C", 1.0, 0.5, 0.4018], ["C", 0.1667, 0.8333, 0.4018], ["C", 0.0, 0.0, 0.4018], ["C", 0.1667, 0.3333, 0.4018], ["C", 0.3333, 0.6667, 0.4018], ["C", 0.3333, 0.1667, 0.4018], ["C", 0.5, 0.5, 0.4018], ["C", 0.6667, 0.8333, 0.4018], ["C", 0.5, 1.0, 0.4018], ["C", 0.6667, 0.3333, 0.4018], ["C", 0.8333, 0.6667, 0.4018], ["C", 0.8333, 0.1667, 0.4018], ["Si", 1.0, 0.5, 0.3622], ["Si", 0.1667, 0.8333, 0.3622], ["Si", 0.0, 0.0, 0.3622], ["Si", 0.1667, 0.3333, 0.3622], ["Si", 0.3333, 0.6667, 0.3622], ["Si", 0.3333, 0.1667, 0.3622], ["Si", 0.5, 0.5, 0.3622], ["Si", 0.6667, 0.8333, 0.3622], ["Si", 0.5, 1.0, 0.3622], ["Si", 0.6667, 0.3333, 0.3622], ["Si", 0.8333, 0.6667, 0.3622], ["Si", 0.8333, 0.1667, 0.3622], ["C", 0.1667, 0.6667, 0.349], ["C", 0.3333, 0.0, 0.349], ["C", 0.1667, 0.1667, 0.349], ["C", 0.3333, 0.5, 0.349], ["C", 0.5, 0.8333, 0.349], ["C", 0.5, 0.3333, 0.349], ["C", 0.6667, 0.6667, 0.349], ["C", 0.8333, 0.0, 0.349], ["C", 0.6667, 0.1667, 0.349], ["C", 0.8333, 0.5, 0.349], ["C", 0.0, 0.8333, 0.349], ["C", 0.0, 0.3333, 0.349], ["H", 0.1667, 0.6667, 0.3267], ["H", 0.3333, 0.0, 0.3267], ["H", 0.1667, 0.1667, 0.3267], ["H", 0.3333, 0.5, 0.3267], ["H", 0.5, 0.8333, 0.3267], ["H", 0.5, 0.3333, 0.3267], ["H", 0.6667, 0.6667, 0.3267], ["H", 0.8333, 0.0, 0.3267], ["H", 0.6667, 0.1667, 0.3267], ["H", 0.8333, 0.5, 0.3267], ["H", 0.0, 0.8333, 0.3267], ["H", 0.0, 0.3333, 0.3267], ["Si", 0.9961, 0.4976, 0.9993], ["Si", 0.1593, 0.8304, 0.9992], ["Si", 0.9989, 0.9996, 0.9993], ["Si", 0.1638, 0.3328, 0.0016], ["Si", 0.3281, 0.6642, 0.9996], ["Si", 0.3314, 0.1661, 0.0023], ["Si", 0.497, 0.5009, 0.0011], ["Si", 0.6605, 0.8292, 0.9985], ["Si", 0.4961, 0.0004, 0.0012], ["Si", 0.6613, 0.331, 0.0002], ["Si", 0.8326, 0.6705, 0.9995], ["Si", 0.8286, 0.163, 0.9992], ["C", 0.1628, 0.6662, 0.0125], ["C", 0.3281, 0.9969, 0.0132], ["C", 0.1645, 0.1661, 0.0132], ["C", 0.33, 0.4991, 0.0141], ["C", 0.4962, 0.833, 0.0126], ["C", 0.4973, 0.3339, 0.0137], ["C", 0.6653, 0.6668, 0.013], ["C", 0.8299, 0.9966, 0.012], ["C", 0.6644, 0.1664, 0.0134], ["C", 0.8293, 0.4996, 0.0115], ["C", 0.9978, 0.8338, 0.0137], ["C", 0.9952, 0.3305, 0.013], ["Si", 0.1662, 0.6668, 0.0522], ["Si", 0.3319, 0.9986, 0.0528], ["Si", 0.1661, 0.1664, 0.0529], ["Si", 0.3326, 0.4999, 0.0529], ["Si", 0.4993, 0.8332, 0.0523], ["Si", 0.4997, 0.3338, 0.053], ["Si", 0.667, 0.6674, 0.0524], ["Si", 0.8324, 0.9987, 0.052], ["Si", 0.6668, 0.1667, 0.0526], ["Si", 0.8326, 0.4999, 0.052], ["Si", 0.9995, 0.8334, 0.0527], ["Si", 0.9988, 0.3327, 0.0524], ["C", 0.1667, 0.5, 0.0657], ["C", 0.3333, 0.8333, 0.0657], ["C", 0.1667, 1.0, 0.0657], ["C", 0.3333, 0.3333, 0.0657], ["C", 0.5, 0.6667, 0.0657], ["C", 0.5, 0.1667, 0.0657], ["C", 0.6667, 0.5, 0.0657], ["C", 0.8333, 0.8333, 0.0657], ["C", 0.6667, 1.0, 0.0657], ["C", 0.8333, 0.3333, 0.0657], ["C", 0.0, 0.6667, 0.0657], ["C", 0.0, 0.1667, 0.0657], ["Si", 0.1667, 0.5, 0.1052], ["Si", 0.3333, 0.8333, 0.1052], ["Si", 0.1667, 1.0, 0.1052], ["Si", 0.3333, 0.3333, 0.1052], ["Si", 0.5, 0.6667, 0.1052], ["Si", 0.5, 0.1667, 0.1052], ["Si", 0.6667, 0.5, 0.1052], ["Si", 0.8333, 0.8333, 0.1052], ["Si", 0.6667, 1.0, 0.1052], ["Si", 0.8333, 0.3333, 0.1052], ["Si", 0.0, 0.6667, 0.1052], ["Si", 0.0, 0.1667, 0.1052], ["C", 0.1667, 0.6667, 0.1184], ["C", 0.3333, 0.0, 0.1184], ["C", 0.1667, 0.1667, 0.1184], ["C", 0.3333, 0.5, 0.1184], ["C", 0.5, 0.8333, 0.1184], ["C", 0.5, 0.3333, 0.1184], ["C", 0.6667, 0.6667, 0.1184], ["C", 0.8333, 0.0, 0.1184], ["C", 0.6667, 0.1667, 0.1184], ["C", 0.8333, 0.5, 0.1184], ["C", 0.0, 0.8333, 0.1184], ["C", 0.0, 0.3333, 0.1184], ["Si", 0.1667, 0.6667, 0.1579], ["Si", 0.3333, 0.0, 0.1579], ["Si", 0.1667, 0.1667, 0.1579], ["Si", 0.3333, 0.5, 0.1579], ["Si", 0.5, 0.8333, 0.1579], ["Si", 0.5, 0.3333, 0.1579], ["Si", 0.6667, 0.6667, 0.1579], ["Si", 0.8333, 0.0, 0.1579], ["Si", 0.6667, 0.1667, 0.1579], ["Si", 0.8333, 0.5, 0.1579], ["Si", 0.0, 0.8333, 0.1579], ["Si", 0.0, 0.3333, 0.1579], ["C", 1.0, 0.5, 0.1709], ["C", 0.1667, 0.8333, 0.1709], ["C", 0.0, 0.0, 0.1709], ["C", 0.1667, 0.3333, 0.1709], ["C", 0.3333, 0.6667, 0.1709], ["C", 0.3333, 0.1667, 0.1709], ["C", 0.5, 0.5, 0.1709], ["C", 0.6667, 0.8333, 0.1709], ["C", 0.5, 1.0, 0.1709], ["C", 0.6667, 0.3333, 0.1709], ["C", 0.8333, 0.6667, 0.1709], ["C", 0.8333, 0.1667, 0.1709], ["Si", 1.0, 0.5, 0.2105], ["Si", 0.1667, 0.8333, 0.2105], ["Si", 0.0, 0.0, 0.2105], ["Si", 0.1667, 0.3333, 0.2105], ["Si", 0.3333, 0.6667, 0.2105], ["Si", 0.3333, 0.1667, 0.2105], ["Si", 0.5, 0.5, 0.2105], ["Si", 0.6667, 0.8333, 0.2105], ["Si", 0.5, 1.0, 0.2105], ["Si", 0.6667, 0.3333, 0.2105], ["Si", 0.8333, 0.6667, 0.2105], ["Si", 0.8333, 0.1667, 0.2105], ["C", 0.1667, 0.6667, 0.2237], ["C", 0.3333, 0.0, 0.2237], ["C", 0.1667, 0.1667, 0.2237], ["C", 0.3333, 0.5, 0.2237], ["C", 0.5, 0.8333, 0.2237], ["C", 0.5, 0.3333, 0.2237], ["C", 0.6667, 0.6667, 0.2237], ["C", 0.8333, 0.0, 0.2237], ["C", 0.6667, 0.1667, 0.2237], ["C", 0.8333, 0.5, 0.2237], ["C", 0.0, 0.8333, 0.2237], ["C", 0.0, 0.3333, 0.2237], ["H", 0.1667, 0.6667, 0.246], ["H", 0.3333, 0.0, 0.246], ["H", 0.1667, 0.1667, 0.246], ["H", 0.3333, 0.5, 0.246], ["H", 0.5, 0.8333, 0.246], ["H", 0.5, 0.3333, 0.246], ["H", 0.6667, 0.6667, 0.246], ["H", 0.8333, 0.0, 0.246], ["H", 0.6667, 0.1667, 0.246], ["H", 0.8333, 0.5, 0.246], ["H", 0.0, 0.8333, 0.246], ["H", 0.0, 0.3333, 0.246], ["N", 0.0183, 0.5185, 0.608], ["O", 0.2826, 0.9602, 0.8488], ["Si", 0.646, 0.3422, 0.8389], ["Si", 0.0128, 0.5128, 0.781], ["O", 0.8516, 0.702, 0.87], ["O", 0.9971, 0.541, 0.7059], ["O", 0.1088, 0.8565, 0.7449], ["O", 0.2382, 0.0609, 0.6809], ["Si", 0.7585, 0.0196, 0.8828], ["N", 0.3851, 0.2557, 0.7807], ["O", 0.3762, 0.7684, 0.8484], ["O", 0.5861, 0.9085, 0.7285], ["Ga", 0.3183, 0.4288, 0.9043], ["O", 0.9859, 0.831, 0.9172], ["Si", 0.8912, 0.2206, 0.6768], ["O", 0.1379, 0.8288, 0.9645], ["N", 0.0236, 0.0391, 0.6087], ["O", 0.1295, 0.4266, 0.9131], ["Si", 0.7373, 0.6724, 0.6901], ["O", 0.2792, 0.822, 0.8938], ["O", 0.9164, 0.0503, 0.8185], ["O", 0.1015, 0.6783, 0.849], ["O", 0.2714, 0.8373, 0.6735], ["O", 0.9083, 0.9184, 0.7701], ["O", 0.9109, 0.1729, 0.8886], ["Si", 0.9862, 0.4081, 0.7243], ["N", 0.3176, 0.3537, 0.6907], ["Si", 0.9283, 0.8547, 0.8869], ["O", 0.4947, 0.0226, 0.9661], ["O", 0.7662, 0.535, 0.6915], ["O", 0.854, 0.7003, 0.9655], ["Ga", 0.9834, 0.2351, 0.8044], ["O", 0.6291, 0.3078, 0.9661], ["N", 0.6327, 0.8134, 0.9622], ["O", 0.318, 0.6519, 0.6052], ["O", 0.3215, 0.6108, 0.7059], ["N", 0.0124, 0.2107, 0.6552], ["O", 0.374, 0.4568, 0.8156], ["Si", 0.0028, 0.5098, 0.8401], ["Si", 0.5565, 0.148, 0.629], ["N", 0.1369, 0.1289, 0.7288], ["Ga", 0.6714, 0.2398, 0.9039], ["O", 0.8547, 0.3593, 0.9145], ["O", 0.8258, 0.2788, 0.7336], ["Ga", 0.1546, 0.4959, 0.9496], ["N", 0.6278, 0.2912, 0.6092], ["Si", 0.576, 0.8757, 0.6297], ["N", 0.5655, 0.1303, 0.7602], ["Si", 0.0108, 0.1784, 0.6207], ["O", 0.9994, 0.4171, 0.8663], ["Ga", 0.6571, 0.079, 0.8166], ["Si", 0.4838, 0.6489, 0.9513], ["O", 0.3419, 0.1653, 0.9669], ["Si", 0.258, 0.8052, 0.8598], ["O", 0.0015, 0.4936, 0.9656], ["Ga", 0.343, 0.7166, 0.671], ["O", 0.2592, 0.1881, 0.8349], ["O", 0.1612, 0.3273, 0.9668], ["Si", 0.4709, 0.52, 0.8436], ["Si", 0.1737, 0.5117, 0.6203], ["O", 0.7224, 0.6791, 0.6544], ["O", 0.355, 0.4725, 0.743], ["Si", 0.7817, 0.6296, 0.84], ["N", 0.5773, 0.2087, 0.8142], ["Si", 0.4113, 0.5152, 0.7093], ["Si", 0.8915, 0.5095, 0.6791], ["Si", 0.541, 0.831, 0.8372], ["O", 0.0784, 0.9346, 0.8141], ["Ga", 0.1637, 0.1719, 0.9473], ["N", 0.5424, 0.8234, 0.662], ["O", 0.8597, 0.1702, 0.6068], ["Si", 0.9938, 0.6538, 0.6216], ["Ga", 0.1764, 0.3736, 0.6704], ["N", 0.0305, 0.4351, 0.8114], ["Ga", 0.4424, 0.9703, 0.9061], ["O", 0.6636, 0.2734, 0.867], ["O", 0.2503, 0.246, 0.9157], ["O", 0.455, 0.603, 0.9191], ["N", 0.4938, 0.1235, 0.6597], ["N", 0.33, 0.6477, 0.9637], ["O", 0.1539, 0.2618, 0.7885], ["Si", 0.2036, 0.8395, 0.768], ["N", 0.0193, 0.9995, 0.963], ["O", 0.8021, 0.1741, 0.7871], ["Si", 0.9237, 0.9158, 0.8029], ["O", 0.1255, 0.8023, 0.608], ["O", 0.5501, 0.8879, 0.8056], ["Si", 0.4556, 0.1454, 0.7854], ["N", 0.1556, 0.3493, 0.6078], ["N", 0.4825, 0.1544, 0.9184], ["N", 0.8471, 0.8423, 0.7038], ["O", 0.8157, 0.7492, 0.8164], ["O", 0.8058, 0.9005, 0.8916], ["O", 0.3588, 0.4518, 0.8684], ["Si", 0.749, 0.255, 0.7638], ["Ga", 0.6793, 0.88, 0.6979], ["Si", 0.4912, 0.978, 0.7369], ["O", 0.3363, 0.8155, 0.7517], ["O", 0.4985, 0.518, 0.9672], ["N", 0.6664, 0.8128, 0.6094], ["O", 0.8472, 0.3464, 0.6687], ["Ga", 0.2552, 0.2697, 0.7541], ["O", 0.3165, 0.9777, 0.7871], ["Ga", 0.9805, 0.9208, 0.7342], ["O", 0.0238, 0.3157, 0.7018], ["Si", 0.2981, 0.2882, 0.8069], ["Si", 0.9714, 0.3425, 0.8963], ["N", 0.6429, 0.0221, 0.909], ["Si", 0.6842, 0.6688, 0.6228], ["Si", 0.1684, 0.015, 0.8417], ["O", 0.4179, 0.026, 0.713], ["O", 0.102, 0.6889, 0.7859], ["O", 0.8343, 0.4275, 0.7747], ["N", 0.5773, 0.6344, 0.7028], ["Si", 0.3621, 0.0079, 0.6801], ["O", 0.7596, 0.0735, 0.6859], ["O", 0.0636, 0.9762, 0.8691], ["Si", 0.4877, 0.1674, 0.9528], ["N", 0.5362, 0.9906, 0.6111], ["O", 0.8385, 0.5015, 0.8349], ["O", 0.8159, 0.1484, 0.9652], ["Ga", 0.684, 0.9911, 0.9459], ["O", 0.5659, 0.6957, 0.8433], ["Si", 0.2288, 0.1774, 0.6994], ["Ga", 0.2836, 0.6177, 0.7432], ["N", 0.6678, 0.9927, 0.8524], ["O", 0.8379, 0.6627, 0.6073], ["N", 0.6094, 0.4812, 0.8416], ["O", 0.5473, 0.5277, 0.6076], ["N", 0.0928, 0.482, 0.7528], ["N", 0.2094, 0.5413, 0.654], ["Si", 0.9973, 0.8365, 0.951], ["O", 0.9667, 0.6313, 0.6542]]}, "definitions": "The barrier for holes is the channel's valence edge less the insulator's, and that for electrons is the insulator's conduction edge less the channel's. By our own rule, the glass's valence edge passes over one filled level for every 20 anions, which in oxides usually puts it 0.2 to 0.7 eV under the highest, and with nitrogen can put it further. Its conduction edge passes over up to as many empty levels that are spread over fewer than ten atoms.", "run_times": ["r²SCAN and HSE06 on the channel's crystal (8 atoms): 8 s on 16 vCPUs (Intel Xeon).", "melt, quench and vibrations of the glass with PET-MAD, 6 runs (123 atoms): 2,145 to 3,449 s each on 4 vCPUs (AMD EPYC).", "r²SCAN relaxation of the glass in the DFT code, 6 runs (123 atoms): 153 to 529 s each on 16 vCPUs (AMD EPYC, Intel Xeon).", "levels of the glass in the DFT code, once with HSE06 and twice with dielectric-dependent PBE0, 6 runs (123 atoms): 252 to 461 s each on 16 vCPUs (AMD EPYC, Intel Xeon).", "melt and quench of the insulator on the channel with PET-MAD, 10 runs (301 atoms): 1,266 to 3,832 s each on 16 vCPUs (AMD EPYC, Intel Xeon).", "r²SCAN relaxation of the stack in the DFT code, 10 runs (397 atoms): 159 to 298 s each on 16 vCPUs (AMD EPYC, Intel Xeon)."]}